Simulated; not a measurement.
{"formula": "RbCuZrS3", "space_group": "Cmcm", "property": "the gap in a hybrid whose share of exact exchange follows the crystal's screening", "method": {"name": "a dielectric-dependent hybrid, starting from the crystal as relaxed in r²SCAN", "program": "dft", "run_in": "DD-r²SCANH with spin–orbit coupling", "in_general": "DD-r²SCANH is r²SCAN with a share 1/ε∞ of exact exchange at every range. Elements beyond Ni bring spin–orbit coupling, except beside some lanthanides. Zero-point motion, narrowing wide gaps by up to 1 eV, is omitted. Allowing for both, over 39 solids (Riemelmoser et al., 2026, Nat. Commun. 17, 8323) its mean error was 0.1 eV for gaps under 4.5 eV and 0.4 above. HSE06 rivals it only below 2 eV. The DFT code gives the permittivity and the levels, and our own scripts find the band edges among them.", "caveats": ["This hybrid has no fitted number, but its authors chose r²SCAN as its base by agreement with measured band gaps, and this crystal may have been among those compared."]}, "notes": ["The DFT code calculated the crystal as relaxed in r²SCAN, with no atom moved, in the dielectric-dependent hybrid DD-r²SCANH, which here is r²SCAN with 14.4% exact exchange at every range."], "caution": "Some of these results are doubtful; see the notes after them.", "structure": {"cell": {"a": 3.767, "b": 14.742, "c": 9.83}, "sites": [["Rb", "4c", 0, 0.2571, 0.25], ["Cu", "4c", 0, 0.5345, 0.25], ["Zr", "4a", 0, 0, 0], ["S", "4c", 0, 0.9416, 0.25], ["S", "8f", 0, 0.3841, 0.553]], "relaxed_in": "r²SCAN", "starting_structure": "a calculated one from the Alexandria database"}, "values": {"band_gap_by_DD-r²SCANH_in_eV": 1.71, "excess_of_the_least_direct_gap_over_the_band_gap_by_DD-r²SCANH_in_eV": 0, "electronic_permittivity_by_r²SCAN": 6.92}, "notes_on_the_results": {"notes": ["That share is the inverse of the electronic permittivity, which by perturbation theory in r²SCAN is 6.92, the mean of the principal values 4.19, 8.19 and 8.39. One share is a rough description of screening that differs so much by direction.", "Band gap in DD-r²SCANH, with spin–orbit coupling: 1.71 eV, direct, at Γ. Without the coupling the band gap is the same. The change that the coupling makes was found on a coarser k-mesh."]}, "run_times": {"this_calculation": ["r²SCAN DFPT permittivity and Born charges with their ground state (12 atoms, 120 k-points, 450-point k-mesh for the density and further k-points of its own for the field's response): 2.0 min on 16 vCPUs (Intel Xeon).", "r²SCAN-based global hybrid single point, 2 runs (12 atoms): 43 s (20 k-points) and 70 s (81 k-points) on 16 vCPUs.", "r²SCAN-based global hybrid single point with band energies, 2 runs (12 atoms): 36 s (20 k-points, bands at 4 k-points) and 4.3 min (81 k-points, bands at 5 k-points) on 16 vCPUs.", "r²SCAN+SOC single point with band energies (12 atoms, 81 k-points, with a search for the band edges over many further k-points): 10 s on 16 vCPUs (AMD EPYC).", "r²SCAN-based global hybrid+SOC single point (12 atoms, 20 k-points): 2.3 min on 16 vCPUs (AMD EPYC).", "Together these used 3.0 vCPU-hours."]}}